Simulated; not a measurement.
{"formula": "CdThTeO6", "space_group": "P-31c", "property": "spin–orbit splittings at the band edges", "method": {"name": "r²SCAN with spin–orbit coupling", "program": "dft", "known_error": "In our tests on 11 semiconductors with no atom heavier than tellurium, r²SCAN's split-off energies were typically 5% under the measured ones (in Carrier and Wei, arXiv:cond-mat/0403409), while its gaps are usually too narrow, and its spin splittings have had only one test against measurement (Sakano et al., arXiv:1205.3005)."}, "notes": ["The bands, and so the gap, were made self-consistent with spin–orbit coupling, with no atom moved.", "The crystal has an inversion, which with time reversal keeps every level twofold, so no band's spins are split.", "Coordinates of k are in the reciprocal axes of the conventional cell.", "The remaining notes are on the crystal's structure and ground state.", "The gap in r²SCAN is typically 20 to 30% too narrow, by our tests."], "structure": {"cell": {"a": 5.487, "c": 9.741}, "sites": [["Cd", "2c", "1/3", "2/3", 0.25], ["Th", "2b", 0, 0, 0], ["Te", "2d", "2/3", "1/3", 0.25], ["O", "12i", 0.0496, 0.3735, 0.6363]], "relaxed_in": "r²SCAN", "starting_structure": "a calculated one from the Alexandria database"}, "values": {"r²SCAN_gap_without_the_coupling_eV": 3.52, "r²SCAN_gap_with_the_coupling_eV": 3.49, "valence_top_at": "near k = (0.15, 0.11, 0.11)", "conduction_bottom_at": "Γ", "valence_spin_splitting_meV": 0, "valence_spin_splitting_coefficient_α_eV_Å": 0, "conduction_spin_splitting_meV": 0, "conduction_spin_splitting_coefficient_α_eV_Å": 0}, "ground_state": {"method": "r²SCAN", "program": "dft", "energy_above_hull_meV_per_atom": 27, "magnetic_order": "none"}, "notes_on_the_results": {"notes": ["Without the coupling, neither edge is a threefold level that lies clear of the other bands, so no split-off energy is given."]}, "run_times": {"this_property": ["r²SCAN+SOC single point with band energies (18 atoms, 48 k-points, with a search for the band edges over many further k-points): 29 s on 16 vCPUs (Intel Xeon)."]}}